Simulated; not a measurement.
{"formula": "K3BiO3", "space_group": "I-43m", "property": "lattice thermal conductivity", "of": {"temperature_K": 600}, "method": {"name": "the phonons' Boltzmann equation with three-phonon, four-phonon and isotope scattering, and wave-like tunnelling between branches, on forces from r²SCAN", "program": "The DFT code, phono3py 4.13 and FourPhonon 1.3, with our own scripts for the force constants", "known_error": "In our tests near 300 K, some in PBEsol, crystals that were too anharmonic for this method or had imaginary modes came out at 0.3 to 4 times the measured value."}, "notes": ["The crystal is taken as perfectly ordered, and any mixing of its elements on one kind of site, as in a solid solution, would usually lower the conductivity, and greatly if their masses differ widely.", "Wavevectors q are in the reciprocal axes of the conventional cell.", "The vibrations are calculated without spin–orbit coupling, which can shift them with such heavy atoms.", "The remaining notes are on the crystal's structure and ground state.", "With spin–orbit coupling a gap in r²SCAN is usually too narrow, so it needn't be nearer the real one than the gap without."], "caution": "Some of these results are doubtful; see the notes after them.", "structure": {"cell": {"a": 10.69}, "sites": [["K", "24g", 0.1217, 0.1217, 0.3944], ["Bi", "8c", 0.3522, 0.3522, 0.3522], ["O", "24g", 0.1321, 0.1321, 0.6592]], "relaxed_in": "r²SCAN", "starting_structure": "a calculated one from the Materials Project"}, "values": {"conductivity_W_per_m_K": null}, "ground_state": {"method": "r²SCAN", "program": "dft", "energy_above_hull_meV_per_atom": 0, "magnetic_order": "none"}, "notes_on_the_results": {"notes": ["The conductivity isn't settled, since in displacements as large as thermal motion's at 600 K the cubic forces are 32.4% of the harmonic ones, and we trust force constants of the lattice at rest only up to 30%. The fitted force constants give no imaginary phonon.", "Its phonons' widths are on average 11.2% of their frequencies, where we trust this perturbation theory only up to 8%. The mesh of phonons is too coarse for it. The solution itself came to 0.64 W/(m K), as a mean over directions. That and the figures below may be far off, and count as no values. In our tests, crystals that were too anharmonic mostly came out at 0.4 to 0.9 times their measured conductivities, but CuI at 4 times. The force constants were fitted to the forces in 46 randomly displaced supercells, with Born charges found by perturbation theory with r²SCAN.", "The heat capacity is 1.84 MJ/(m³ K). In displacements as large as classical thermal motion's, the cubic forces are 32% of the harmonic ones. The strongest bonds set that figure, which says little of a loosely held atom. Over all the modes, most of which carry little heat, the phonons' widths are on average 11.2% of their frequencies. Four-phonon collisions make 17% of the scattering of those that carry the heat.", "Half of the heat is carried by phonons below 28 cm⁻¹, and nine tenths below 105, in a spectrum that reaches 589 and whose widest gap runs from 339 to 488. Half is carried by free paths of over 16 nm, in modes that hold 0.35% of the heat capacity. Half is carried by phonons that are faster than 1.8 km/s, and half by those that live longer than 6.3 ps. These medians follow whichever modes still carry the heat, so more scattering can raise them.", "By frequency, in steps of 20 cm⁻¹ from zero, the shares of the heat are 36, 44, 7, 1, 1, 1, 1, 2, 1 and 1%, with 4% above 200. By branch, counted from the lowest at each wavevector, the first 6 carry 41, 21, 21, 1, 1 and 1%, and the other 78 together 15%.", "These are the 8 modes with the largest shares of the heat on this mesh of 125 wavevectors, each with its number of equivalent wavevectors, its frequency, speed and lifetime, and their joint share: branch 1 at q = (1/5, 1/5, 0), ×12, 16 cm⁻¹, 1.8 km/s, 27 ps, 27.3%; branch 3 at q = (1/5, 1/5, 0), ×12, 29 cm⁻¹, 2.9 km/s, 6.7 ps, 17.7%; branch 2 at q = (1/5, 1/5, 0), ×12, 19 cm⁻¹, 2.0 km/s, 7.0 ps, 9.2%; branch 1 at q = (2/5, 1/5, 1/5), ×24, 28 cm⁻¹, 1.5 km/s, 5.7 ps, 6.3%; branch 2 at q = (2/5, 1/5, 1/5), ×24, 30 cm⁻¹, 1.7 km/s, 3.8 ps, 4.9%; branch 1 at q = (2/5, 0, 0), ×6, 22 cm⁻¹, 1.6 km/s, 11 ps, 3.6%; branch 2 at q = (2/5, 0, 0), ×6, 22 cm⁻¹, 1.6 km/s, 11 ps, 3.6%; branch 2 at q = (3/5, 1/5, 0), ×24, 34 cm⁻¹, 1.2 km/s, 2.8 ps, 1.9%. The modes nearest Γ also stand for the longer waves that the mesh misses, so their shares, and those of the lowest frequencies, depend on the mesh. The four-phonon rates are sampled at random, so the lifetime and share of a mode that is scattered mostly that way can be far off.", "It would be 13% higher without four-phonon scattering, 1% higher with one isotope of each element, and the same by relaxation times. Tunnelling between modes gives 43% of it, or 0.27 W/(m K), which is left out of the shares of the heat above. Our own correction for the longest sound waves, which phono3py's mesh samples poorly, gives 15% of the conductivity. In grains of 100 nm, whose walls scatter every phonon, it is 0.57 W/(m K), or 89% as much. That includes 0.28 W/(m K) of tunnelling, which was calculated again with the walls' scattering added to the modes' widths. Of the heat in those grains, tunnelling aside, half is carried below 28 cm⁻¹ and nine tenths below 135, and the lowest three branches carry 79%. Tunnelling isn't calculated again for the mean values without four-phonon scattering and with one isotope of each element, but is held at 0.27 W/(m K).", "By the fitted force constants, the lowest optical mode at Γ is 51 cm⁻¹, with 83% of its kinetic energy on Bi and 10% on O; and the lowest mode of the waves that double the cell, at N, is 35 cm⁻¹, moving the atoms mostly across the wavevector, with 67% of its kinetic energy on Bi, 21% on K and 13% on O. Under 40 cm⁻¹ the fit can be off by tens of cm⁻¹, and can hide a weak instability. A mode can be low because its atoms are heavy, so these shares needn't show which atom is held most loosely.", "At 600 K its phonons are strongly damped. Heat then also shifts their frequencies, which is left out, and can change the value by a third or more.", "A separate calculation of its harmonic spectrum, by frozen waves, found no imaginary mode at its own wavevectors.", "The remaining notes are on the crystal's structure and ground state.", "Learned potentials relaxed some other structures of this formula and put them higher, and DFT didn't calculate them, so one may still be lower.", "Without spin–orbit coupling, a wide gap in r²SCAN of an oxide of Bi is typically within about 10% of the measured edge of absorption."]}, "run_times": {"this_property": ["Drawing of randomly displaced supercells: 2 s on 4 vCPUs (AMD EPYC).", "r²SCAN single point, 50 runs: from 12 s (84 atoms, 2 k-points) to 50 s (140 atoms, 4 k-points) on 16 vCPUs (AMD EPYC), summing to 23 min.", "r²SCAN DFPT permittivity and Born charges with their ground state (28 atoms, 3×3×3 k-mesh, further k-points of its own for the field's response): 26 s on 16 vCPUs (AMD EPYC).", "phono3py and FourPhonon, phonon Boltzmann transport with three-phonon scattering and randomly sampled four-phonon processes, after a fit of force constants to given forces (28 atoms, 125 three-phonon q-points): 97 s on 16 vCPUs (Intel Xeon).", "Together these used 6.7 vCPU-hours."]}}